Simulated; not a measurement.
{"material": "Fddd TiSi₂(010) on I4/mcm Ta₂Ni(110)", "family": "joints between two conductors", "design": {"substrate": "Ta2Ni", "film": "TiSi2", "fit": 1}, "method": "One abrupt interface between two stoichiometric slabs in vacuum, at 0 K, with the film strained to the substrate. Indices are on the axes of each space group's standard setting. Each crystal was relaxed beforehand in r²SCAN+rVV10 in VASP. The learned potential PET-MAD ranked its faces and endings, and with D3 chose the arrangement, and but for magnetic metals and some other magnets set the film's thinning and inner displacements and each slab's far face, which DFT holds as they are. r²SCAN+rVV10 in our DFT code (PAW, 480 eV, dipole correction) relaxed up to 6 Å on each side of the interface, and the same atoms of each slab alone, for up to three pairs of endings. The values are those of the pair with the highest work of separation less the cost of its two cuts, which is the potential's less what the bare slabs gain in DFT.", "check_against_measurements": {"summary": "The works were compared with published values for 30 pairs. The 6 pairs of solid elements, whose values rest on estimated surface energies, were 0.27 J/m² off (root mean square), but the 24 of a metal on a carbide, nitride or boride, mostly measured as liquid drops and then raised by 28% (the median by which the solid metals' calculated surface energies exceed their liquids' measured surface tensions), were 1.3 J/m² too high on average, and their differences hardly beat predicting none (1.15 against 1.26 J/m²). The work functions of 41 faces, nearly all of elements, were 0.31 eV off, and 0.11 eV too low on average. Works between other compounds, and the distance, are unchecked. About a fifth of the library was added after this comparison: most of its magnets, ordered alloys and semimetals, every crystal of over 24 atoms, and those with Pr, Nd or a noble gas.", "properties": {"work of separation": {"bar": "missed, with an error in a change of 1.18 J/m², against a bar of 0.45 and 1.44 for predicting no change", "least_change_taken_as_resolved": "1.45 J/m²"}, "contact potential": {"bar": "missed, with an error in a change of 0.41 eV, against a bar of 0.30 and 0.82 for predicting no change", "least_change_taken_as_resolved": "0.45 eV"}}}, "warnings": ["Nothing tests how far the two crystals would react in time, or whether this interface could be grown. Other faces, endings or oxygen contents can give very different values."], "substrate": {"formula": "Ta2Ni", "space_group": "I4/mcm", "lattice_lengths_A": [6.167, 6.167, 4.831], "face": "(110)", "cells_in_the_ending": 1, "outer_planes_before_relaxing": "Ta, Ni₂ at 0.8 Å, Ta at 1.6 Å, Ta₂ at 3.0 Å", "on_the_relaxed_bare_face": "each element's outermost atom lies at a depth of 0.0 Å for Ta and 0.5 Å for Ni", "bare_work_function_eV": 4.01}, "film": {"formula": "TiSi2", "space_group": "Fddd", "lattice_lengths_A": [4.777, 8.226, 8.508], "face": "(010)", "cells_in_the_ending": 1, "outer_planes_before_relaxing": "Si, Ti at 0.7 Å, Si at 1.4 Å, Si at 2.1 Å", "on_the_relaxed_bare_face": "each element's outermost atom lies at a depth of 0.0 Å for Si and 0.6 Å for Ti", "note": "The lattice lengths are the unstrained crystal's, and the bare levels the strained film's.", "bare_work_function_eV": 4.6}, "fit": "1 cell of TiSi₂(010) on 1 of Ta₂Ni(110), with [100] along [001], in 21.1 Å² and 36 atoms; the film is strained by +2.5% and +1.1% in the plane and −0.3% along its normal", "values": {"work_of_separation_J_per_m2": 5.18, "shortest_distance_across_A": 2.19, "contact_potential_eV": 0.59}, "standard_errors": {"work_of_separation_J_per_m2": 0.06, "contact_potential_eV": 0.17, "shortest_distance_across_A": 0.04}, "definitions": {"work_of_separation_J_per_m2": "The energy to part the interface into two relaxed slabs, with the film still strained.", "shortest_distance_across_A": "The shortest distance between an atom of the substrate and one of the film.", "contact_potential_eV": "The film's work function less the substrate's, on the bare faces that join.", "standard_errors": "Rough allowances for tied endings, a field in a slab, charge in r²SCAN's bands or a semimetal's gap on the k-mesh. They aren't statistical, and leave out the method's own error."}, "search": ["the learned potential PET-MAD, with D3's dispersion, relaxed 30 placings of 3 pairs of endings, and has a work of separation of 5.61 J/m² for this one", "Ta₂Ni ends, before relaxing and in one cell of its face, in Ta, Ni₂ at 0.8 Å, Ta at 1.6 Å, Ta₂ at 3.0 Å", "TiSi₂ ends, before relaxing and in one cell of its face, in Si, Ti at 0.7 Å, Si at 1.4 Å, Si at 2.1 Å"], "other_endings": ["in the same DFT with Ta₂Ni ending in Ni₂, Ta at 0.8 Å, Ta₂ at 2.2 Å, which ranks 0.06 J/m² behind: contact potential +0.24 eV and work of separation 5.31 J/m², with a bare work function of 4.36 eV for Ta₂Ni and Si–Ni nearest across (its joined cell's furthest atom, of Si, moved 2.57 Å; less sure, for a rearranged joined cell)", "in the same DFT with Ta₂Ni ending in Ta₂, Ta at 1.4 Å, Ni₂ at 2.2 Å, Ta at 3.0 Å, which ranks 0.38 J/m² behind: contact potential +0.63 eV and work of separation 4.81 J/m², with a bare work function of 3.96 eV for Ta₂Ni and Si–Ta nearest across (its joined cell's furthest atom, of Si, moved 0.22 Å)", "another pair of endings ties with the first, in this ranking or in the potential's alone, so its values could have come first"], "bonding": "shortest distance across 2.19 Å (Si–Ni, the film's atom first); contacts within 1.17 times their covalent radii and 0.7 Å of both atoms' shortest: Si–Ni 9.5 per nm² at 2.19–2.27 Å, Ti–Ni 9.5 per nm² at 2.61–2.68 Å, Si–Ta 19.0 per nm² at 2.63–2.82 Å, Ti–Ta 19.0 per nm² at 2.95–3.29 Å", "structure": {"cell_A": [[4.831, 0.0, 0.0], [2.416, 4.36, 0.0], [0.0, 0.0, 38.4]], "symbols": "Ta Ta Ta Ni Ni Ta Ta Ta Ta Ni Ni Ta Ta Ta Ta Ni Ni Ta Si Ti Si Si Ti Si Si Ti Si Si Ti Si Si Ti Si Si Ti Si", "substrate_atoms": 18, "positions_from_the_learned_potential_A": [[2.42, 3.52, 7.46], [2.42, 0.85, 7.46], [4.83, 2.18, 8.47], [1.21, 0.0, 9.5], [6.04, 4.36, 9.5], [2.41, 2.18, 10.22], [4.83, 3.56, 11.65], [4.83, 0.81, 11.65], [2.42, 2.18, 13.0], [3.62, 0.0, 13.79], [1.21, 0.0, 13.79], [4.83, 2.18, 14.57], [2.41, 3.56, 15.95], [2.42, 0.79, 15.96], [4.82, 2.2, 17.33], [3.64, 4.34, 18.1], [3.61, 0.01, 18.15], [2.38, 2.21, 19.1], [4.66, 3.61, 30.94], [1.03, 1.43, 30.42], [2.24, 3.61, 29.69], [3.44, 1.43, 29.3], [4.64, 3.61, 28.37], [1.02, 1.43, 27.68], [2.23, 3.6, 27.14], [3.44, 1.43, 26.41], [4.65, 3.61, 25.68], [1.02, 1.43, 25.07], [2.23, 3.6, 24.32], [3.44, 1.42, 23.76], [4.65, 3.61, 23.07], [1.0, 1.42, 22.27], [2.22, 3.6, 21.53], [3.38, 1.43, 21.38], [4.7, 3.58, 20.31], [4.94, 0.96, 19.7]], "relaxed_positions_A": [[2.42, 3.52, 7.46], [2.42, 0.85, 7.46], [4.83, 2.18, 8.47], [1.21, 0.0, 9.5], [6.04, 4.36, 9.5], [2.41, 2.18, 10.22], [4.83, 3.56, 11.65], [4.83, 0.81, 11.65], [2.42, 2.18, 13.0], [3.62, 0.0, 13.79], [1.21, 0.0, 13.79], [4.83, 2.17, 14.61], [2.41, 3.58, 15.99], [2.42, 0.8, 15.99], [4.83, 2.22, 17.37], [3.64, 4.34, 18.11], [3.61, 0.02, 18.19], [2.38, 2.23, 19.13], [4.64, 3.61, 31.08], [1.01, 1.43, 30.56], [2.22, 3.61, 29.82], [3.42, 1.43, 29.44], [4.63, 3.61, 28.5], [1.0, 1.43, 27.81], [2.21, 3.61, 27.27], [3.42, 1.43, 26.54], [4.63, 3.61, 25.81], [1.01, 1.43, 25.2], [2.22, 3.61, 24.42], [3.44, 1.44, 23.83], [4.63, 3.62, 23.15], [0.99, 1.43, 22.34], [2.23, 3.59, 21.6], [3.37, 1.4, 21.42], [4.7, 3.56, 20.37], [4.97, 0.94, 19.76]], "largest_force_eV_per_A": 0.01}, "run_times": ["structure search with the learned potential PET-MAD and D3 (36 atoms): 85 s on 16 vCPUs (AMD EPYC).", "r²SCAN+rVV10 relaxation of a slab in our DFT code, 7 runs (18 to 36 atoms): 36 to 82 s each on 16 vCPUs (AMD EPYC, Intel Xeon).", "r²SCAN+rVV10 single point of a slab in our DFT code, 7 runs (18 to 36 atoms): 16 to 143 s each on 16 vCPUs (AMD EPYC, Intel Xeon)."]}